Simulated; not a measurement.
{"formula": "Cr3Co2Ga2", "space_group": "R3m", "property": "electric field gradients and quadrupole couplings", "method": {"name": "r²SCAN", "program": "dft", "known_error": "In our tests on 74 crystals, none a known magnet or with a U, 83 quadrupole couplings lay typically 10% from the measured ones, but small ones can be far off, and in four salts with nearly degenerate d orbitals Fe's Mössbauer splittings were mostly 1.6 to 3 times too large."}, "notes": ["The gradients are for atoms at rest. Vzz is the tensor's principal value of largest size. A coupling is the size of eQVzz/h, for the isotope's tabulated quadrupole moment Q (Stone, IAEA, INDC(NDS)-0833, 2021). A site's number counts its element's sites in the structure's order.", "The gradients are those of the magnetic state, whose order, uneven filling of the orbitals or slight distortion can give a site a gradient or an asymmetry that the structure's symmetry forbids. Where it makes a site's atoms differ, the largest is given. An NQR line leaves out the hyperfine field of that order, which would split it.", "The remaining notes are on the crystal's structure and ground state.", "r²SCAN puts the magnetic metals Cr, Fe and Co too low in energy beside many of their compounds, so one that has been made can seem unstable, most of all where that element is among its competing phases.", "r²SCAN can give a metal moments that are too large, or that the real one lacks, and can choose the wrong order.", "r²SCAN's large moments on Cr made several metals' volumes over 5% too large in our tests."], "caution": "The crystal's structure or ground state is in some doubt; see the notes after the results.", "values": {"sites": {"Cr1": {"Vzz_1e21_V_per_m2": 0.79, "asymmetry": 0.0, "isotope": "53Cr", "quadrupole_coupling_size_MHz": 2.88, "highest_NQR_line_MHz": 1.44}, "Cr2": {"Vzz_1e21_V_per_m2": -0.74, "asymmetry": 0.0, "isotope": "53Cr", "quadrupole_coupling_size_MHz": 2.67, "highest_NQR_line_MHz": 1.33}, "Cr3": {"Vzz_1e21_V_per_m2": 0.18, "asymmetry": 0.0, "isotope": "53Cr", "quadrupole_coupling_size_MHz": 0.635, "highest_NQR_line_MHz": 0.318}, "Co1": {"Vzz_1e21_V_per_m2": -0.97, "asymmetry": 0.0, "isotope": "59Co", "quadrupole_coupling_size_MHz": 9.9, "highest_NQR_line_MHz": 2.12}, "Co2": {"Vzz_1e21_V_per_m2": 0.69, "asymmetry": 0.0, "isotope": "59Co", "quadrupole_coupling_size_MHz": 6.97, "highest_NQR_line_MHz": 1.49}, "Ga1": {"Vzz_1e21_V_per_m2": 2.25, "asymmetry": 0.0, "Vzz_axis": "along c (towards a neighbouring Cr)", "isotope": "69Ga", "quadrupole_coupling_size_MHz": 9.31, "highest_NQR_line_MHz": 4.65}, "Ga2": {"Vzz_1e21_V_per_m2": 0.85, "asymmetry": 0.0, "Vzz_axis": "along c (along its bonds to Co and Cr)", "isotope": "69Ga", "quadrupole_coupling_size_MHz": 3.51, "highest_NQR_line_MHz": 1.76}}}, "structure": {"cell": {"a": 4.093, "c": 18.027}, "sites": [["Cr", "3a", 0, 0, 0], ["Cr", "3a", 0, 0, 0.2768], ["Cr", "3a", 0, 0, 0.5703], ["Co", "3a", 0, 0, 0.1387], ["Co", "3a", 0, 0, 0.711], ["Ga", "3a", 0, 0, 0.4196], ["Ga", "3a", 0, 0, 0.8501]], "relaxed_in": "r²SCAN", "starting_structure": "a calculated one from the Open Quantum Materials Database"}, "ground_state": {"method": "r²SCAN", "program": "dft", "energy_above_hull_meV_per_atom": 71, "magnetic_order": "antiferromagnetic", "kind_of_order_is_decided_in_this_method": false}, "notes_on_the_results": {"notes": ["By Löwdin's projections, Ga1's p orbital along the axis of Vzz holds 0.85 electrons, and the two across it 0.89 each on average; Ga2's p orbital along the axis of Vzz holds 0.88 electrons, and the two across it 0.88 each on average. These counts move charge from anions to cations, so they compare only between sites with like neighbours, and to about 0.03 electron. In our tests an imbalance of under 0.2 electron followed the gradient poorly.", "At Cr1, Cr2, Cr3, Co1 and Co2, a coarser mesh of k-points may change the gradient by up to a quarter, or by 0.04 × 10²¹ V/m² where it is small.", "The remaining notes are on the crystal's structure and ground state.", "The magnetic order is undecided, since the lowest states are too close to rank with confidence."]}, "run_times": {"this_property": ["r²SCAN single point with electric field gradients, 2 runs (14 atoms, spin-polarised): 23 s (675 k-points) and 90 s (1,250 k-points) on 16 vCPUs.", "r²SCAN single point (14 atoms, 675 k-points, spin-polarised): 80 s on 16 vCPUs (Intel Xeon).", "Together these used 51 vCPU-minutes."]}}